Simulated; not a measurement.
{"formula": "TlCrBr2F", "space_group": "P4/mmm", "property": "plasma frequency and Fermi velocity", "method": {"name": "r²SCAN+U+rVV10 (U = 1 eV on Cr)", "program": "The DFT code and BoltzTraP2 26.3.1", "known_error": "In our tests on 28 metals, its plasma frequencies missed the measured ones by 13% in the median and were mostly too high, most of all in the magnets Fe and FeSn, at 1.7 and 2.6 times the measured."}, "notes": ["BoltzTraP2 interpolated the bands from 224 irreducible k-points. The sums over the Fermi surface are at 300 K, without spin–orbit coupling. The plasma frequency is Drude's, unscreened. All electrons are taken to have one mean free path λ, which isn't calculated. Correlations that make electrons heavier are left out.", "These figures depend on the U, and this method can leave a real Mott insulator metallic.", "These are the figures of the magnetic order that is given, and can change much with that order.", "The remaining notes are on the crystal's structure and ground state.", "r²SCAN+U+rVV10 can choose the wrong magnetic order, or give one to a crystal that really has none."], "caution": "Some of these results are doubtful; see the notes after them.", "structure": {"cell": {"a": 5.475, "c": 3.914}, "sites": [["Tl", "1a", 0, 0, 0], ["Cr", "1d", 0.5, 0.5, 0.5], ["Br", "2e", 0, 0.5, 0.5], ["F", "1c", 0.5, 0.5, 0]], "relaxed_in": "r²SCAN+U+rVV10 (U = 1 eV on Cr)", "starting_structure": "a calculated one from the Alexandria database"}, "values": {"plasma_frequency_eV": 0.89, "rms_fermi_velocity_1e5_m_per_s": 2.78, "resistivity_times_mean_free_path_1e-16_ohm_m2": 177, "lowest_plasma_frequency_eV": 0.08, "highest_plasma_frequency_eV": 1.09, "resistivity_times_mean_free_path_along_best_axis_1e-16_ohm_m2": 118, "resistivity_times_mean_free_path_along_worst_axis_1e-16_ohm_m2": null}, "ground_state": {"method": "r²SCAN+U+rVV10", "program": "dft", "energy_above_hull_meV_per_atom": 10, "magnetic_order": "antiferromagnetic"}, "notes_on_the_results": {"notes": ["The plasma frequency is 1.09 eV in the ab plane and 0.08 along c, with a root mean square of 0.89. On their own k-mesh, these sums have 0.092 states per eV and atom at the Fermi level.", "The resistivity times λ is 118 × 10⁻¹⁶ Ω m² in the ab plane and 17000 along c, with a harmonic mean of 177. A product of over 999 isn't given as a value, since it is only rough, and the k-mesh's noise can make it far too low.", "A plasma frequency under 0.2 eV may be mostly the k-mesh's noise.", "In this method it has few carriers, whose number rests on a slight overlap of the bands, so these figures are only rough.", "The remaining notes are on the crystal's structure and ground state.", "The lowest calculated mixture of competing phases rests on the fitted energy of Cr, with which that metal's compounds are usually off by 0.1 eV for each of its atoms, and seldom by over 0.3. Alloys and other metal-rich compounds of Cr are left out in r²SCAN+U+rVV10, and one of them might lower the mixture.", "The Cr ions lie on a symmetry axis and, by a rough count from the net moment, may have their d level partly filled, and no run started from a Jahn–Teller distortion that alternates from ion to ion. So r²SCAN+U+rVV10 could have missed a gap that needs such a distortion, or an order of the orbitals or charges.", "The crystal comes out as a metal with its U, which suits insulators: a U favours moments, and an order of charges or orbitals that would open a gap can be missed."]}, "run_times": {"this_property": ["r²SCAN+U+rVV10 single point with band energies, 5 runs (10 atoms, 392 k-points, spin-polarised): from 11 s (bands at 42 k-points) to 56 s (bands at 320 k-points) on 16 vCPUs (Intel Xeon), summing to 2.4 min.", "BoltzTraP2, band interpolation and Boltzmann transport, 3 runs (10 atoms, 4 bands): from 5 s (42 irreducible k-points) to 5 s (224 irreducible k-points) on 4 vCPUs (AMD EPYC), summing to 15 s.", "Together these used 40 vCPU-minutes."]}}